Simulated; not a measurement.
{"formula": "Ca(SeH)I", "space_group": "P6_3mc", "property": "electric field gradients and quadrupole couplings", "method": {"name": "r²SCAN+rVV10", "program": "dft", "known_error": "In our tests on 74 crystals, 83 quadrupole couplings of various elements lay typically 10% from the measured ones, and within 25% four times in five, though small ones can be far off."}, "notes": ["The gradients are for atoms at rest. Vzz is the tensor's principal value of largest size. A coupling is the size of eQVzz/h, for the isotope's tabulated quadrupole moment Q (Stone, IAEA, INDC(NDS)-0833, 2021).", "Spin–orbit coupling is left out, which can move the gradients at and beside I. In our tests it moved some heavy elements' by next to nothing, and Bi's in Bi₂Se₃ by over half.", "Our tests had no ²H.", "The remaining notes are on the crystal's structure and ground state.", "The gap in r²SCAN+rVV10 is typically 20 to 30% too narrow, by our tests.", "With spin–orbit coupling a gap in r²SCAN+rVV10 is usually too narrow, so it needn't be nearer the real one than the gap without."], "values": {"sites": {"Ca": {"Vzz_1e21_V_per_m2": 1.02, "asymmetry": 0.0, "isotope": "43Ca", "quadrupole_coupling_size_MHz": 1.0, "highest_NQR_line_MHz": 0.215}, "H": {"Vzz_1e21_V_per_m2": 1.78, "asymmetry": 0.0, "isotope": "2H", "quadrupole_coupling_size_MHz": 0.123, "highest_NQR_line_MHz": 0.092}, "Se": {"Vzz_1e21_V_per_m2": 36.8, "asymmetry": 0.0}, "I": {"Vzz_1e21_V_per_m2": -4.18, "asymmetry": 0.0, "Vzz_axis": "along c", "isotope": "127I", "quadrupole_coupling_size_MHz": 69.5, "highest_NQR_line_MHz": 20.8}}}, "structure": {"cell": {"a": 4.538, "c": 13.048}, "sites": [["Ca", "2b", "1/3", "2/3", 0], ["H", "2a", 0, 0, 0.208], ["Se", "2a", 0, 0, 0.096], ["I", "2b", "1/3", "2/3", 0.3581]], "relaxed_in": "r²SCAN+rVV10", "starting_structure": "a calculated one, made by putting other elements into a structure from the Materials Project or the Crystallography Open Database and relaxing it with the learned potential PET-OMat"}, "ground_state": {"method": "r²SCAN+rVV10", "program": "dft", "energy_above_hull_meV_per_atom": 40, "magnetic_order": "none"}, "notes_on_the_results": {"notes": ["By Löwdin's projections, I's p orbital along the axis of Vzz holds 1.83 electrons, and the two across it 1.82 each on average. These counts move charge from anions to cations, so they compare only between sites with like neighbours, and to about 0.03 electron. In our tests an imbalance of under 0.2 electron followed the gradient poorly."]}, "run_times": {"this_property": ["r²SCAN+rVV10 single point with electric field gradients (8 atoms, 192 k-points): 18 s on 4 vCPUs (Intel Xeon).", "r²SCAN+rVV10 single point (8 atoms, 192 k-points): 30 s on 4 vCPUs (Intel Xeon).", "Together these used 3.2 vCPU-minutes."]}}